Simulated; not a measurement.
{"formula": "PbYb2AlF9", "space_group": "P-1", "property": "Bader charges", "method": {"name": "r²SCAN, with Bader's analysis of the density", "program": "our DFT code", "known_error": "In our tests on over 100 crystals, our DFT code's and VASP's mean charges of an element differed by 0.01 e in the median, and by about 0.3 e at most, in perchlorates, where our DFT code's match a calculation with all the electrons."}, "notes": ["Sites are numbered by element in the order of the structure's list, and are given only where an element's atoms differ by 0.05 e or more.", "A Bader charge is not an oxidation state: in a salt it's usually smaller, and in an alloy it also counts how the atoms share the space.", "Our own script averages the atoms' charges, and gives any maximum of the density on a bond between two like atoms of a non-metal or metalloid to those atoms.", "The values leave out spin–orbit coupling.", "The remaining notes are on the crystal's structure and ground state.", "r²SCAN binds trivalent Yb too weakly, by about 0.6 eV for each Yb atom beyond its usual error, and divalent YbCl₂ by 0.4, in our tests against measurement. It also puts Yb's filled 4f levels too high, which narrows the gap of a compound of divalent Yb or closes it.", "r²SCAN can give a metal moments that are too large, or that the real one lacks, and can choose the wrong order."], "caution": "Some of these results are doubtful; see the notes after them.", "values": {"mean_charges_e": null}, "structure": {"cell": {"a": 5.412, "b": 5.481, "c": 12.782, "alpha": 93.61, "beta": 102.46, "gamma": 88.29}, "sites": [["Pb", "2i", 0.2946, 0.312, 0.43], ["Yb", "2i", 0.0625, 0.7867, 0.1067], ["Yb", "2i", 0.428, 0.7152, 0.8676], ["Al", "2i", 0.2674, 0.281, 0.6976], ["F", "2i", 0.0092, 0.3098, 0.5878], ["F", "2i", 0.0812, 0.4642, 0.7843], ["F", "2i", 0.2344, 0.1447, 0.1713], ["F", "2i", 0.2497, 0.4659, 1.0004], ["F", "2i", 0.177, 0.0252, 0.7638], ["F", "2i", 0.2426, 0.9555, 0.9786], ["F", "2i", 0.3872, 0.5808, 0.6814], ["F", "2i", 0.4684, 0.6933, 0.1808], ["F", "2i", 0.4438, 0.1111, 0.6173]], "relaxed_in": "r²SCAN", "starting_structure": "a guess, made by putting other elements into another crystal's structure, and relaxing or resizing it with learned potentials"}, "ground_state": {"method": "r²SCAN", "program": "our DFT code", "energy_above_hull_meV_per_atom": 48, "magnetic_order": "ferromagnetic", "kind_of_order_is_decided_in_this_method": false}, "notes_on_the_results": {"notes": ["A run for this analysis departs from the ground state's: a moment differs by 0.18 μB. So one of the two isn't converged, or they are in different states. For that reason its figures, which follow, don't count as the crystal's values.", "Bader charges, in e, as each element's mean: Pb +1.05, Yb +1.99, Al +2.63 and F −0.85.", "Where an element's atoms differ, their charges by site are: F1 −0.87, F2 −0.86, F3 −0.81, F4 −0.84, F5 −0.87, F6 −0.82, F7 −0.87, F8 −0.86 and F9 −0.88.", "The atoms' regions have mean volumes, in Å³, of: Pb 29.6, Yb 13.2, Al 3.0 and F 14.0.", "The remaining notes are on the crystal's structure and ground state.", "The crystal's relaxation moved far from the starting structure.", "The magnetic order is undecided, since the lowest states are too close to rank with confidence.", "The ground state's Fermi level lies less than 0.1 eV below a gap of about 0.9 eV, with 2 holes between them for every 26 atoms.", "With an open 4f shell on Yb, the crystal may really have a gap: in our tests r²SCAN left none in NaYbS₂, to which HSE06 gave 2.2 eV."]}, "run_times": {"this_property": ["Our DFT code, r²SCAN single point with Bader charges, with its SCF unconverged (26 atoms, 288 k-points, spin-polarised): 19 min on 16 vCPUs (Intel Xeon).", "Our DFT code, r²SCAN single point with Bader charges (26 atoms, 288 k-points, spin-polarised): 53 min on 32 vCPUs (Intel Xeon).", "Together these used 34 vCPU-hours."]}}